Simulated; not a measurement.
{"formula": "C8H8CaO8", "space_group": "P-1", "property": "Bader charges", "method": {"name": "r²SCAN+rVV10, with Bader's analysis of the density", "program": "our DFT code", "known_error": "In our tests on over 100 crystals, our DFT code's and VASP's mean charges of an element differed by 0.01 e in the median, and by about 0.3 e at most, in perchlorates, where our DFT code's match a calculation with all the electrons."}, "notes": ["Sites are numbered by element in the order of the structure's list, and are given only where an element's atoms differ by 0.05 e or more.", "A Bader charge is not an oxidation state: in a salt it's usually smaller, and in an alloy it also counts how the atoms share the space.", "Our own script averages the atoms' charges, and gives any maximum of the density on a bond between two like atoms of a non-metal or metalloid to those atoms.", "The remaining notes are on the crystal's structure and ground state.", "The gap in r²SCAN+rVV10 is typically 20 to 30% too narrow, by our tests."], "caution": "The crystal's structure or ground state is in some doubt; see the notes after the results.", "structure": {"cell": {"a": 5.98, "b": 7.472, "c": 10.867, "alpha": 106.15, "beta": 94.31, "gamma": 93.13}, "sites": [["Ca", "2i", 0.1425, 0.0713, 0.1711], ["H", "2i", 0.1523, 0.249, 0.7628], ["H", "2i", 0.143, 0.4688, 0.2106], ["H", "2i", 0.1647, 0.6555, 0.0779], ["H", "2i", 0.1781, 0.822, 0.5977], ["H", "2i", 0.2935, 0.1062, 0.8162], ["H", "2i", 0.2647, 0.8884, 0.3832], ["H", "2i", 0.3512, 0.2512, 0.5887], ["H", "2i", 0.4689, 0.0035, 0.3592], ["C", "2i", 0.1236, 0.5614, 0.6544], ["C", "2i", 0.314, 0.5886, 0.0446], ["C", "2i", 0.3162, 0.5285, 0.5742], ["C", "2i", 0.3549, 0.8194, 0.9204], ["C", "2i", 0.3772, 0.4386, 0.0875], ["C", "2i", 0.4007, 0.6686, 0.5222], ["C", "2i", 0.4169, 0.3604, 0.5504], ["C", "2i", 0.4338, 0.654, 0.9584], ["O", "2i", 0.0352, 0.7167, 0.6676], ["O", "2i", 0.0554, 0.4405, 0.7067], ["O", "2i", 0.1444, 0.1333, 0.7879], ["O", "2i", 0.1692, 0.8778, 0.9599], ["O", "2i", 0.2581, 0.3813, 0.1722], ["O", "2i", 0.307, 0.8357, 0.5438], ["O", "2i", 0.3261, 0.9366, 0.3174], ["O", "2i", 0.4685, 0.8962, 0.8539]], "relaxed_in": "r²SCAN+rVV10", "starting_structure": "a measured one from the Crystallography Open Database"}, "values": {"mean_charges_e": {"Ca": 1.67, "H": 0.5, "C": 0.56, "O": -1.27}, "charges_of_unlike_sites_e": {"H1": 0.64, "H2": 0.65, "H3": 0.08, "H4": 0.65, "H5": 0.62, "H6": 0.63, "H7": 0.08, "H8": 0.62, "C1": 1.69, "C2": -0.01, "C3": 0.01, "C4": 1.72, "C5": 0.57, "C6": 0.53, "C7": 0.02, "C8": -0.01, "O1": -1.28, "O2": -1.27, "O3": -1.27, "O4": -1.32, "O5": -1.26, "O6": -1.23, "O7": -1.26, "O8": -1.28}, "mean_basin_volumes_Å3": {"Ca": 11.7, "H": 2.8, "C": 8.5, "O": 15.9}}, "ground_state": {"method": "r²SCAN+rVV10", "program": "our DFT code", "energy_above_hull_meV_per_atom": 122, "magnetic_order": "none"}, "notes_on_the_results": {"notes": ["The remaining notes are on the crystal's structure and ground state.", "Its volume ends 6% smaller than in the measured structure from which it began."]}, "run_times": {"this_property": ["Our DFT code, r²SCAN+rVV10 single point with Bader charges (50 atoms, 90 k-points): 33 s on 16 vCPUs (AMD EPYC)."]}}